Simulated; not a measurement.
{"formula": "Ni2IrZn8", "space_group": "C2/m", "property": "electric field gradients and quadrupole couplings", "method": {"name": "r²SCAN", "program": "our DFT code", "known_error": "These runs use's own PAW data, which differ from the ground state's."}, "notes": ["The gradients are for atoms at rest. Vzz is the tensor's principal value of largest size. A coupling is the size of eQVzz/h, for the isotope's tabulated quadrupole moment Q (Stone, IAEA, INDC(NDS)-0833, 2021). A site's number counts its element's sites in the structure's order.", "Spin–orbit coupling is left out, which can move the gradients at and beside Ir. In our tests it moved some heavy elements' by next to nothing, and Bi's in Bi₂Se₃ by over half.", "At Ni, Zn1, Zn2, Zn3 and Zn4, a coarser mesh of k-points may change the gradient by up to a quarter, or by 0.04 × 10²¹ V/m² where it is small."], "caution": "Some of these results are doubtful; see the notes after them.", "values": {"sites": {"Ni": {"Vzz_1e21_V_per_m2": 1.22, "asymmetry": 0.65, "isotope": "61Ni", "quadrupole_coupling_size_MHz": 4.76, "highest_NQR_line_MHz": 2.55}, "Ir": {"Vzz_1e21_V_per_m2": -10.5, "asymmetry": 0.16, "Vzz_axis": "at 63° to its shortest bond (to Zn)", "isotope": "191Ir", "quadrupole_coupling_size_MHz": 208, "highest_NQR_line_MHz": 104}, "Zn1": {"Vzz_1e21_V_per_m2": -3.56, "asymmetry": 0.86, "isotope": "67Zn", "quadrupole_coupling_size_MHz": 10.5, "highest_NQR_line_MHz": 2.84}, "Zn2": {"Vzz_1e21_V_per_m2": -3.61, "asymmetry": 0.02, "isotope": "67Zn", "quadrupole_coupling_size_MHz": 10.6, "highest_NQR_line_MHz": 3.19}, "Zn3": {"Vzz_1e21_V_per_m2": 4.91, "asymmetry": 0.07, "isotope": "67Zn", "quadrupole_coupling_size_MHz": 14.5, "highest_NQR_line_MHz": 4.34}, "Zn4": {"Vzz_1e21_V_per_m2": 4.93, "asymmetry": 0.59, "isotope": "67Zn", "quadrupole_coupling_size_MHz": 14.6, "highest_NQR_line_MHz": 4.12}}}, "structure": {"cell": {"a": 13.242, "b": 3.785, "c": 6.1, "beta": 111.1}, "sites": [["Ni", "4i", 0.273, 0, 0.351], ["Ir", "2a", 0, 0, 0], ["Zn", "4i", 0.1058, 0, 0.4586], ["Zn", "4i", 0.1813, 0, 0.9077], ["Zn", "4i", 0.3558, 0, 0.8006], ["Zn", "4i", 0.4555, 0, 0.2691]], "relaxed_in": "r²SCAN", "starting_structure": "a calculated one from the Alexandria database"}, "ground_state": {"method": "r²SCAN", "program": "our DFT code", "energy_above_hull_meV_per_atom": 32, "magnetic_order": "none"}, "notes_on_the_results": {"notes": ["By Löwdin's projections in our DFT code, Ir's d orbitals hold 8.65 electrons, and dxy + dx²−y² − (dxz + dyz)/2 − dz² is +0.01, with z along the axis of Vzz. These counts move charge from anions to cations, so they compare only between sites with like neighbours, and to about 0.03 electron. A positive imbalance makes Vzz more positive, but uneven p orbitals, which aren't counted, often outweigh it.", "The gradient at Ir is less sure than the known error says.", "The gradient at Ni is less sure than the known error says. In our repeats of gradients over 0.3 × 10²¹ V/m² that passed our other checks, our DFT code's and VASP's sizes differed by over a quarter at 17 of 48 sites of Ni, against 4% of the sites of most other elements.", "Where the asymmetry is near 1, Vzz's sign and axis say little."]}, "run_times": {"this_property": ["Our DFT code, r²SCAN single point with electric field gradients (11 atoms, 1,536 k-points): 84 s on 4 vCPUs (Intel Xeon).", "Our DFT code, r²SCAN single point with electric field gradients on a coarser k-mesh as a check (11 atoms, 648 k-points): 50 s on 4 vCPUs (Intel Xeon).", "Our DFT code, r²SCAN single point (11 atoms, 648 k-points): 19 s on 16 vCPUs (AMD EPYC).", "Together these used 14 vCPU-minutes."]}}